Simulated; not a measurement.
{"formula": "Y3TiFe8", "space_group": "R3m", "property": "relaxed structure and formation energy", "method": {"name": "r²SCAN", "program": "dft", "known_error": "On magnetic metals in our tests, it missed measured formation enthalpies by 0.08 eV per atom and volumes by 2% on average. Its competing phases and elements may have used any of our builds. Put on one zero, their energies agreed within 0.13 meV per atom in nine of ten, but about one magnetic run in fifty ended in another state."}, "notes": ["A learned potential took the relaxation's first steps, and DFT finished it. No distortion of lower symmetry was looked for, except any that an order of spins or orbitals brings, so the crystal may be unstable against one.", "The hull is built from a list of measured and predicted phases of these elements, in the same method. Most of those were relaxed by a learned potential and then loosely by DFT, which in a few left the potential's cell as it was.", "In our tests the cohesive energies of 22 transition metals missed by 0.4 eV per atom on average, and a compound carries its elements' errors in proportion.", "The states at the Fermi level are averaged over about 0.1 eV.", "A label such as Y1 counts that element's sites, in the structure's order.", "The formation energy is relative to hcp Y (ferromagnetic in r²SCAN, unlike the real metal; the moments lower that metal by about 40 meV per Y atom), ω-Ti (lower in r²SCAN than its usual form) and ferromagnetic bcc Fe.", "Our list of phases has no other structure of this formula, so none was compared.", "r²SCAN puts the magnetic metals Cr, Fe and Co too low in energy beside many of their compounds, so one that has been made can seem unstable, most of all where that element is among its competing phases. In our tests, the formation energies of CoSb, Co₂P, Zr₂Co, HfCo₂, FeGe, FeSi and Cr₃Si lay about 0.1 to 0.2 eV per atom above measured ones, but those of Pt's alloys with Cr or Fe (CrPt₃, FePt, FePt₃ and Fe₃Pt) lay about as far below.", "r²SCAN can give a metal moments that are too large, or that the real one lacks, and can choose the wrong order."], "structure": {"cell": {"a": 5.12, "c": 25.075}, "sites": [["Y", "3a", 0, 0, 0], ["Y", "3a", 0, 0, 0.1264], ["Y", "3a", 0, 0, 0.5038], ["Ti", "3a", 0, 0, 0.6276], ["Fe", "3a", 0, 0, 0.3137], ["Fe", "3a", 0, 0, 0.8142], ["Fe", "9b", 0.1663, 0.8337, 0.8994], ["Fe", "9b", 0.1679, 0.8321, 0.3949]], "relaxed_in": "r²SCAN", "before_relaxation": {"source": "a calculated one from the Alexandria database", "space_group": "R3m", "cell": {"a": 5.066, "c": 24.824}, "sites": [["Y", "3a", 0, 0, 0], ["Y", "3a", 0, 0, 0.1264], ["Y", "3a", 0, 0, 0.5039], ["Ti", "3a", 0, 0, 0.6273], ["Fe", "3a", 0, 0, 0.3136], ["Fe", "3a", 0, 0, 0.8142], ["Fe", "9b", 0.1663, 0.8337, 0.8999], ["Fe", "9b", 0.1684, 0.8316, 0.3948]]}}, "values": {"formation_energy_eV_per_atom": -0.018, "energy_above_hull_meV_per_atom": 47, "cohesive_energy_eV_per_atom": 4.55, "band_gap_eV": 0.0, "states_at_fermi_level_per_eV_per_atom": 0.47, "unenhanced_sommerfeld_coefficient_mJ_per_K2_per_mol_of_atoms": 1.12, "density_g_per_cm3": 6.66, "volume_Å3_per_atom": 15.81, "magnetic_order": "ferrimagnetic", "kind_of_order_is_decided_in_this_method": true, "net_moment_μB_per_formula_unit": 13.88, "dimensions_of_bonding": 3, "is_polar": true, "nearest_neighbours_Å": {"Fe–Fe": 2.51, "Ti–Fe": 2.92, "Y–Fe": 2.92}, "neighbours": {"Y1": "12 Fe (3 at 2.92, 6 at 2.99 and 3 at 3.00 Å), 3 Ti at 3.11 Å and 1 Y at 3.17 Å", "Y2": "12 Fe (3 at 3.00, 6 at 3.03 and 3 at 3.05 Å) and 4 Y (3 at 3.16 and 1 at 3.17 Å)", "Y3": "12 Fe (6 at 3.00, 3 at 3.01 and 3 at 3.11 Å), 1 Ti at 3.10 Å and 3 Y at 3.16 Å", "Ti": "12 Fe (3 at 2.92, 6 at 2.99 and 3 at 3.00 Å) and 4 Y (1 at 3.10 and 3 at 3.11 Å)", "Fe1": "6 Fe (3 at 2.51 and 3 at 2.52 Å), 3 Ti at 3.00 Å and 3 Y at 3.00 Å [icosahedron]", "Fe2": "6 Fe (3 at 2.60 and 3 at 2.61 Å) and 6 Y (3 at 3.00 and 3 at 3.01 Å) [icosahedron]", "Fe3": "6 Fe at 2.51 to 2.60 Å, 4 Y (1 at 2.92, 2 at 3.00 and 1 at 3.05 Å) and 2 Ti at 2.99 Å [icosahedron]", "Fe4": "6 Fe at 2.52 to 2.61 Å, 1 Ti at 2.92 Å and 5 Y (2 at 2.99, 2 at 3.03 and 1 at 3.11 Å) [icosahedron]"}, "lowest_mixture_of_other_formulas": [{"formula": "Y6Fe23", "space_group": "Fm-3m", "share_of_atoms": 0.63, "formation_energy_eV_per_atom": -0.017, "structure_is_from": "the Materials Project"}, {"formula": "TiFe2", "space_group": "Fd-3m", "share_of_atoms": 0.25, "formation_energy_eV_per_atom": -0.218, "structure_is_by_analogy": true}, {"formula": "Y", "share_of_atoms": 0.12}], "energy_above_that_mixture_meV_per_atom": 47}, "notes_on_the_results": {"notes": ["The TiFe₂ in the mixture lies 7 meV per atom below a measured form, which is in space group P6_3/mmc (COD 1539904)."]}, "run_times": {"relaxation_and_ground_state": ["The learned potential PET-OMat, first guess at the structure, which DFT may not use (12 atoms): 8 s on 4 vCPUs (AMD EPYC).", "r²SCAN single point (12 atoms, 64 k-points, spin-polarised): 41 s on 4 vCPUs (AMD EPYC).", "r²SCAN relaxation, 2 runs (12 atoms, spin-polarised, 6 steps): 26 s (256 k-points) and 45 s (242 k-points) on 16 vCPUs (AMD EPYC).", "r²SCAN single point, 16 runs (12 atoms, 256 k-points, light settings): from 16 s to 60 s (spin-polarised) on 4 vCPUs (AMD EPYC), summing to 10 min.", "r²SCAN single point, 53 runs (spin-polarised): from 13 s (24 atoms, 128 k-points, light settings) to 1.9 min (12 atoms, 256 k-points, light settings) on 16 vCPUs, summing to 37 min.", "r²SCAN single point with band energies (12 atoms, 500 k-points, bands at 150 k-points, spin-polarised): 41 s on 16 vCPUs (AMD EPYC).", "Together these used 11 vCPU-hours."]}}